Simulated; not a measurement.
{"formula": "Cs5Sb2Br12", "space_group": "C2/m", "property": "Mössbauer parameters", "of": {"nucleus": "121Sb"}, "method": {"name": "r²SCAN+rVV10", "program": "dft", "known_error": "In our tests its isomer shifts missed 16 measured ones by 0.5 mm/s on average, and its quadrupole couplings missed 83 measured ones of various elements, three of them Sb's, by 10% in the median."}, "notes": ["The parameters are for atoms at rest. Velocities are for the γ ray of 37.13 keV. The coupling is eQVzz, for the ground level's tabulated quadrupole moment Q of −543 mb (Stone, IAEA, INDC(NDS)-0833, 2021).", "The hyperfine field rests on the calculated magnetic order, leaves out its orbital and dipolar parts, and isn't given as a value. At Sb in Pd₂MnSb it was 15% too large (Phys. Rev. C 13, OSTI 7362589).", "The isomer shift is against InSb, from the density at the nucleus by a straight line that is fitted to the measured shifts of 16 sites. In our tests that line put InSb itself at +0.47 mm/s, and not at zero. How well it ranks similar crystals hasn't been tested.", "Spin–orbit coupling is left out, which can move the gradients at and beside Sb. In our tests it moved some heavy elements' by next to nothing, and Bi's in Bi₂Se₃ by over half.", "The gradients are those of the magnetic state, whose order, uneven filling of the orbitals or slight distortion can give a site a gradient or an asymmetry that the structure's symmetry forbids.", "The remaining notes are on the crystal's structure and ground state.", "Without a U, r²SCAN+rVV10 can turn an insulating oxide or halide with moments into a metal.", "r²SCAN+rVV10 can give a metal moments that are too large, or that the real one lacks, and can choose the wrong order."], "caution": "The crystal's structure or ground state is in some doubt; see the notes after the results.", "values": {"sites": {"Sb": {"isomer_shift_mm_per_s": -7.27, "quadrupole_coupling_mm_per_s": 0.55, "Vzz_1e21_V_per_m2": -1.25, "asymmetry": 0.17, "Vzz_axis": "towards a neighbouring Br", "contact_hyperfine_field_T": null}}}, "structure": {"cell": {"a": 21.936, "b": 7.714, "c": 10.751, "beta": 91.77}, "sites": [["Cs", "2a", 0, 0, 0], ["Cs", "4i", 0.3263, 0, 0.9905], ["Cs", "4i", 0.3303, 0, 0.5178], ["Sb", "4i", 0.1602, 0, 0.2486], ["Br", "4i", 0.1613, 0, 0.9861], ["Br", "4i", 0.1594, 0, 0.4989], ["Br", "8j", 0.0747, 0.2631, 0.236], ["Br", "8j", 0.248, 0.2561, 0.7476]], "relaxed_in": "r²SCAN+rVV10", "starting_structure": "a calculated one from the Alexandria database"}, "ground_state": {"method": "r²SCAN+rVV10", "program": "dft", "energy_above_hull_meV_per_atom": 78, "magnetic_order": "ferromagnetic", "kind_of_order_is_decided_in_this_method": false}, "notes_on_the_results": {"notes": ["At Sb the calculation gives a contact hyperfine field of +232.5 T, counted as positive along the crystal's net spin moment.", "By Löwdin's projections, Sb's valence shell holds 1.85 s and 2.18 p electrons, of which the p orbital along the axis of Vzz holds 0.73 electrons, and the two across it 0.72 each on average. These counts move charge from anions to cations, so they compare only between sites with like neighbours, and to about 0.03 electron. In our tests an imbalance of under 0.2 electron followed the gradient poorly. In a few test crystals an s electron was worth about −19 mm/s of shift, and a p electron +1.", "The remaining notes are on the crystal's structure and ground state.", "The magnetic order is undecided, since the lowest states are too close to rank with confidence.", "By the formula's charges, its Sb has a partly filled s shell, so in the real crystal those ions may split into two valences, and have no moments. In our tests the lowest forms of BaBiO₃, SrBiO₃ and BiO₂ had two Bi sites and no moments."]}, "run_times": {"this_property": ["r²SCAN+rVV10 single point with electric field gradients, 2 runs (19 atoms, spin-polarised): 97 s (120 k-points) and 2.8 min (216 k-points) on 16 vCPUs (Intel Xeon).", "r²SCAN+rVV10 single point (19 atoms, 120 k-points, spin-polarised): 2.9 min on 16 vCPUs (Intel Xeon).", "Together these used 2.0 vCPU-hours."]}}